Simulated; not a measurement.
{"formula": "CaGeSeO6", "space_group": "P-31c", "property": "band gap", "method": {"name": "HSE06, without phonons or spin–orbit coupling, but for the values that name the coupling", "program": "dft", "known_error": "In our tests on crystals other than halides to which it gave 4 to 6 eV, HSE06 missed 14 measured band gaps by 0.4 eV on average, nearly always too narrow, and 28 edges of absorption by as much, either way."}, "notes": ["HSE06's band edges were sought on its k-mesh, at points where the ground state's bands lie at or near their edges, and where its own levels pointed to a narrower gap. So a place that symmetry doesn't fix is usually taken from those bands, and is only rough.", "Coordinates of k are in the reciprocal axes of the conventional cell."], "structure": {"cell": {"a": 4.873, "c": 10.151}, "sites": [["Ca", "2b", 0, 0, 0], ["Ge", "2c", "1/3", "2/3", 0.25], ["Se", "2d", "2/3", "1/3", 0.25], ["O", "12i", 0.0133, 0.3826, 0.6485]], "relaxed_in": "r²SCAN", "starting_structure": "a calculated one from the Alexandria database"}, "values": {"band_gap_eV": 5.0, "gap_type": "indirect", "valence_top_at": "near k = (0.2, 0.2, 0.19)", "conduction_bottom_at": "Γ", "least_direct_gap_eV": 5.09, "least_direct_gap_at": "Γ", "band_gap_with_spin_orbit_eV": 5.0}, "ground_state": {"method": "r²SCAN", "program": "dft", "energy_above_hull_meV_per_atom": 83, "band_gap_eV": 3.72, "magnetic_order": "none"}, "notes_on_the_results": {"notes": ["Spin–orbit coupling doesn't change the gap in r²SCAN on this structure, and so is taken not to change HSE06's."]}, "run_times": {"this_property": ["HSE06 single point with band energies (18 atoms, 32 k-points, bands at 2 k-points): 20 s on 16 vCPUs (AMD EPYC).", "r²SCAN+SOC single point with band energies (18 atoms, 75 k-points, with a search for the band edges over many further k-points): 12 s on 16 vCPUs (AMD EPYC).", "Together these used 8.5 vCPU-minutes.", "Of these, the runs added for a study of the band edges with spin–orbit coupling (methods run: r²SCAN+SOC) used 3.2 vCPU-minutes.", "A calculation may also rest on runs that weren't added for it."]}}